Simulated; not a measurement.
{"formula": "Mg3Pt4Ga", "space_group": "I4/mmm", "property": "Bader charges", "method": {"name": "r²SCAN, with Bader's analysis of the density", "program": "our DFT code", "known_error": "In our tests on over 100 crystals, our DFT code's and VASP's mean charges of an element differed by 0.01 e in the median, and by about 0.3 e at most, in perchlorates, where our DFT code's match a calculation with all the electrons."}, "notes": ["A Bader charge is not an oxidation state: in a salt it's usually smaller, and in an alloy it also counts how the atoms share the space.", "Our own script averages the atoms' charges, and gives any maximum of the density on a bond between two like atoms of a non-metal or metalloid to those atoms.", "Electrons between the atoms, as in an electride, count as an atom's unless the density has a maximum there.", "The values leave out spin–orbit coupling."], "values": {"mean_charges_e": {"Mg": 1.63, "Pt": -1.39, "Ga": 0.68}, "mean_basin_volumes_Å3": {"Mg": 5.1, "Pt": 23.7, "Ga": 11.6}}, "structure": {"cell": {"a": 4.127, "c": 14.275}, "sites": [["Mg", "2a", 0, 0, 0], ["Mg", "4e", 0, 0, 0.2488], ["Pt", "8g", 0, 0.5, 0.1201], ["Ga", "2b", 0, 0, 0.5]], "relaxed_in": "r²SCAN", "starting_structure": "a calculated one from the Alexandria database"}, "ground_state": {"method": "r²SCAN", "program": "our DFT code", "energy_above_hull_meV_per_atom": 0, "magnetic_order": "none"}, "run_times": {"this_property": ["Our DFT code, r²SCAN single point with Bader charges (8 atoms, 800 k-points): 21 s on 4 vCPUs (AMD EPYC)."]}}